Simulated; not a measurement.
{"formula": "In", "space_group": "I4/mmm", "property": "the elastic constants, and the bulk, shear and Young's moduli", "method": {"name": "small strains, starting from the crystal as relaxed in vdW-DF2", "program": "VASP 6.6.1", "run_in": "vdW-DF2", "as_run": ["VASP strained the relaxed crystal, in vdW-DF2."], "in_general": "The cell is strained slightly along each independent direction, its atoms are relaxed, and the elastic constants are read from the stresses, in the ground state's own method and magnetic order. The moduli are Hill's means for a dense polycrystal at 0 K. They say how a perfect crystal gives at first, and nothing of when it yields or breaks. Our DFT code, VASP or ABINIT gives the forces and stresses, and our own scripts fit the constants to them. Outside our DFT code they also relax the atoms, and they correct VASP's stress for its cutoff."}, "notes": ["VASP strained the relaxed crystal, in vdW-DF2."], "caution": "Some of these results are doubtful; see the notes after them.", "structure": {"cell": {"a": 3.432, "c": 5.589}, "sites": [["In", "2a", 0, 0, 0]], "relaxed_in": "vdW-DF2", "starting_structure": "a measured one from the Crystallography Open Database"}, "values": {"bulk_modulus_in_GPa": 20, "shear_modulus_in_GPa": 2, "Young's_modulus_in_GPa": 7}, "notes_on_the_results": {"notes": ["Elastic constants in GPa (atoms relaxed under strains of about 2%, x along a and y in the plane of a and b): C₁₁ = 31.0, C₁₂ = 14.5, C₁₃ = 18.1, C₃₃ = 19.6, C₄₄ = 1.2, C₆₆ = 1.9.", "A polycrystal, by Hill's mean: bulk modulus 19.8 GPa, shear modulus 2.3 GPa, Young's modulus 6.8 GPa, Poisson's ratio 0.44. The crystal is so anisotropic that the mean is only a rough guide, since Reuss's and Voigt's bounds put the shear modulus between 1.8 and 2.9 GPa."]}, "run_times": {"this_calculation": ["The learned potential PET-OMat, finite-difference Hessian to precondition DFT's relaxation, 4 runs (1 atom): 1 s each on 4 vCPUs (AMD EPYC), summing to 4 s.", "VASP, vdW-DF2 relaxation in a fixed cell for the elastic constants, 4 runs (1 atom, 24×24×24 k-mesh, 1 step): 67 s to 3.2 min each on 16 vCPUs, summing to 9.2 min.", "Together these used 2.4 vCPU-hours."]}}